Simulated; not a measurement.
{"property": "capture of carriers at a defect's level", "host": "α-Al₂O₃", "formula": "Al2O3", "space_group": "R-3c", "defect": "Ta on a site of Al", "symbol": "Ta_Al", "level": "(-3/-4)", "method": "Every value is calculated by DFT, and not measured, in our plane-wave PAW DFT code. Each is under its method's name: the screened hybrid HSE06; DD-r²SCAN, which is r²SCAN with a share of 1/ε∞ = 0.322 of unscreened exact exchange; the middle-range hybrid HISS; or plain r²SCAN, whose gap is too narrow. The cell has 190 sites, on r²SCAN's lattice, with one mean-value k-point and smooth cutoffs centred on 510 eV (HSE06 and HISS) and 540 eV (DD-r²SCAN and r²SCAN). Each charge's start came from a search of many sites, shapes and spins in r²SCAN and HSE06. HSE06 relaxed those starts. To find two states that a downhill path joins, one charge's structure is then given the other charge and relaxed. Each method relaxed both states at those spins, and followed each along the line through the minima, with closed shells kept unpolarised. Lower electronic states were searched for at both minima's structures, and not at the other points. The points take a looser SCF tolerance than the default, which moved a test's energy by under 0.2 meV. Where the carrier leaves its orbital on the defect, the difference of the two curves is extended as a straight line. Levels have Kumagai and Oba's correction (Phys. Rev. B 89, 195205), and count from that method's own band edges. The ions beyond the cell are added, as a second vibration that a point charge displaces, to the relaxation energies, Huang–Rhys factors, light, barriers and cross-sections. Cross-sections follow Alkauskas, Yan and Van de Walle (Phys. Rev. B 90, 075202), on each method's anharmonic curves. All take HSE06's electron–phonon coupling with the bands within 26 meV of the edge, uncorrected for the cell's charge, and a point charge's Sommerfeld factor at HSE06's harmonic mean mass. That analysis is by our own code. There is no spin–orbit coupling, dispersion term, vibrational entropy or narrowing of the gap by vibrations.", "lab_check": {"result": "This kind missed most of the marks that were set before it was compared with measurements. Only its levels passed. The figures are HSE06's, mostly for Si, Ge and GaN, and no gate oxide or silicon nitride was checked.", "levels": "Passed in HSE06 and DD-r²SCAN, and missed in the other two. 55 of 57 were found, and missed by 0.13 eV on average (10% of the gap), and by up to 0.67. DD-r²SCAN's missed by 0.13, HISS's by 0.18 and r²SCAN's by 0.28. Differences within a host missed by 0.14 eV, which is 90% of their mean size, though those over 0.2 eV had the right sign in 93% of pairs. The only three in oxides (Ga₂O₃ and ZnO) were all about 0.4 eV too shallow (34 to 71% of their depth). HSE06's gaps of GaN and AlN are 8% too narrow, and the other hybrids' 5 to 16% too wide. Oxides' gaps may be further off.", "relaxation_energies": "Missed. 20 were too large by 0.17 eV on average (53% of the measured mean), as an offset and not a factor, and the other hybrids' were larger still. In GaN about 0.07 eV of that comes from how the measured ones are defined. Changes within a host were good to 28%, and those over 0.1 eV had the right sign in 96% of pairs. Ten phonon energies were 37% too low, largely as they leave out the ions beyond the cell.", "light": "Missed. All 16 energies were too low, by 0.45 eV on average (17%; DD-r²SCAN's missed by 12% and HISS's by 11%) and by up to 1.3 in ZnO, though changes over 0.2 eV within a host all had the right sign. Ten widths in GaN were within 11% on average, but their order was unreliable.", "cross_sections": "Missed badly. 30 of 44 got a value. The 16 that release under three times their relaxation energy were off by a median factor of 10, and by up to 10⁵. The other 14 were off by a median factor of about 6,000, and by up to 10¹⁰ or more, nearly all too low, as were all 7 at attractive centres.", "barriers": "Missed. The cross-sections' own had a value for only 11, which missed by 0.02 eV on average, or as much as their size. Of the 16 classical barriers on the curves, 8 were under 0.1 eV, and the rest were 0.12 to 2.3 eV. So a high barrier or a small cross-section here doesn't show that the real capture is slow."}, "known_error": "A random sample, of 69 levels of 25 defects, was repeated in HSE06 in a cell about twice as large, at one k-point. In gaps over 2 eV the levels moved by 0.3% of the gap on average, the relaxation energies by 1.5% of their mean and the barriers by 5% of theirs. In narrower gaps those were 1.3%, 7% and 27%, the last mostly in a few cases. Cross-sections typically moved under twofold, but at worst by over 10⁵ (in Ge). By the later, fuller set of those repeats, about one in nine distances between the minima, and one in seven Huang–Rhys factors, moved by 10% or more. Searching 26 crossings in all coordinates changed their barriers by about 20% of their mean, and lowered 5 by over 0.1 eV. In a small cell, VASP's HSE06 repeated 172 sums of the two relaxation energies to 0.3% of their mean in the wider gaps, and to 0.5% in the narrower. In one more it ended in another electronic state, and was 55% higher. A barrier that rests on an extended curve is rough. Searching 47 defects again, with three times the random moves, found a state that was over 0.1 eV lower at 5 of their 154 stable charges (3%), all in oxides.", "definitions": "Q is the mass-weighted distance along the straight line from the higher charge's minimum (x = 0) to the lower's (x = 1). A charge's relaxation energy is its energy at the other's structure above its own minimum. Its phonon energy is from the cell's curvature along Q about that minimum, and its Huang–Rhys factor counts the phonons in its relaxation. A barrier on the curves is the least classical energy at which the two states meet, with the carrier at its band's edge. Tunnelling or a crossing off the line can make a real activation energy far lower, and a repulsive centre's field adds to it. Marcus's is (released − λ)²/4λ, for the mean relaxation energy λ, where the two are within twofold. A capture is inverted if it releases more than the final charge's relaxation energy. Light's energies are vertical ones, between the level and that band's edge. They're given where they lie in the gap and both charges keep the carrier on the defect, and don't show that it glows. A width is at half height, for a Gaussian. It takes one vibration along the line for all those in the cell, and so is narrower than they would give wherever soft and stiff ones both take part. A cross-section is for direct capture by many phonons alone, into one final structure, and is the coefficient over √(3kT/m), with the density-of-states mass. It leaves out capture through excited or hydrogen-like states, other vibrations, Auger capture and light, so a real one can be far larger. The carrier is taken to be in its band, though many oxides trap holes by themselves. A host's atom between the sites, with an empty site beside it, has sometimes just swung aside by about 1 Å, with its bonds whole. A small v is a vacancy.", "notes_with_values_in_HSE06_unless_they_name_another_method": ["Some of these results are doubtful; see the notes after them."], "band_gap_eV": {"HSE06": 8.11, "DD-r²SCAN": 10.15, "HISS": 9.45, "r²SCAN": 7.15}, "level_above_valence_band_eV": {"HSE06": 8.11, "DD-r²SCAN": 9.35, "HISS": 8.89, "r²SCAN": 7.38}, "distance_between_the_minima_u½Å": {"HSE06": 2.15, "DD-r²SCAN": 2.07, "HISS": 2.08, "r²SCAN": 2.2}, "longest_move_of_an_atom_Å": {"HSE06": 0.25, "DD-r²SCAN": 0.21, "HISS": 0.22, "r²SCAN": 0.26}, "part_of_each_relaxation_energy_from_ions_beyond_the_cell_eV": 0.39, "states": [{"charge": -3, "net_spin_μB": 1, "structure_in_HSE06": "One Ta lies 0.33 Å from a 6-fold site of Al, with 6 O at 2.10 to 2.24 Å and 3 Al at 2.52 to 2.67 Å. Of the host's other atoms, these have drawn together: Al–Al from 3.85 to 2.72 Å. Of the host's other atoms, these have drawn apart: Al–O from 1.97 to 2.60 Å, Al–O from 1.97 to 2.72 Å and Al–O from 1.97 to 2.67 Å.", "relaxation_energy_eV": {"HSE06": 1.24, "DD-r²SCAN": 1.28, "HISS": 1.28, "r²SCAN": 1.24}, "phonon_energy_meV": {"HSE06": 40, "DD-r²SCAN": 42, "HISS": 42, "r²SCAN": 39}, "Huang_Rhys_factor": {"HSE06": 25.0, "DD-r²SCAN": 25.0, "HISS": 25.0, "r²SCAN": 25.0}}, {"charge": -4, "net_spin_μB": 0, "structure_in_HSE06": "One Ta lies 0.39 Å from a 6-fold site of Al, with 6 O at 2.12 to 2.28 Å and 4 Al at 2.47 to 2.65 Å. Of the host's other atoms, these have drawn together: Al–Al from 3.85 to 2.63 Å. Of the host's other atoms, these have drawn apart: Al–O from 1.97 to 2.81 Å, O–Al from 1.97 to 2.65 Å, Al–O from 1.97 to 2.73 Å, Al–O from 1.97 to 2.71 Å and Al–O from 1.97 to 2.65 Å.", "relaxation_energy_eV": {"HSE06": 1.17, "DD-r²SCAN": 1.22, "HISS": 1.22, "r²SCAN": 1.14}, "phonon_energy_meV": {"HSE06": 39, "DD-r²SCAN": 41, "HISS": 41, "r²SCAN": 37}, "Huang_Rhys_factor": {"HSE06": 24.0, "DD-r²SCAN": 24.0, "HISS": 24.0, "r²SCAN": 23.0}}], "electron_capture": {"reaction": "Ta_Al(-3) + e⁻ → Ta_Al(-4)", "centre": "repulsive", "energy_released_eV": {"HSE06": 0.01, "DD-r²SCAN": 0.8, "HISS": 0.55, "r²SCAN": -0.23}, "barrier_on_the_curves_eV": {"DD-r²SCAN": 0.04}, "Marcus's_barrier_eV": {"HSE06": 0.3, "DD-r²SCAN": 0.04, "HISS": 0.1, "r²SCAN": 0.42}, "absorbed_light_that_frees_the_carrier_eV": {"HSE06": 1.25, "DD-r²SCAN": 2.08, "HISS": 1.84, "r²SCAN": 1.01}, "doubts_on_the_cross_section": "With the coupling at Ta_Al(-3) instead, HSE06 gives 1.9e-23 cm². A point charge overstates the repulsion of so heavy or weakly screened a carrier.", "direct_multiphonon_cross_section_at_300_K_cm²": {"HSE06": "under 1e-24", "DD-r²SCAN": 9.6e-21, "HISS": 1.4e-21, "r²SCAN": "under 1e-24"}, "in_HSE06": {"coupling_eV_per_u½Å": 0.031, "coupling_taken_at": "Ta_Al(-4)", "Sommerfeld_factor_at_300_K": 7.3e-06}}, "hole_capture": {"reaction": "Ta_Al(-4) + h⁺ → Ta_Al(-3)", "centre": "attractive", "energy_released_eV": {"HSE06": 8.11, "DD-r²SCAN": 9.35, "HISS": 8.89, "r²SCAN": 7.38}, "barrier_on_the_curves_eV": {"HSE06": "over 2.5", "DD-r²SCAN": "over 2.5", "HISS": "over 2.5", "r²SCAN": "over 2.5"}, "Marcus's_barrier_eV": {"HSE06": "over 2.5", "DD-r²SCAN": "over 2.5", "HISS": "over 2.5", "r²SCAN": "over 2.5"}, "emitted_light_eV": {"HSE06": 6.87, "DD-r²SCAN": 8.07, "HISS": 7.61, "r²SCAN": 6.14}, "its_width_at_0_K_eV": {"HSE06": 0.65, "DD-r²SCAN": 0.67, "HISS": 0.66, "r²SCAN": 0.65}, "doubts_on_the_cross_section": "In HSE06 the capture releases over three times its relaxation energy, where one vibration gives far too little, and other routes usually take over. An attractive centre often captures much faster through its hydrogen-like states.", "direct_multiphonon_cross_section_at_300_K_cm²": {"HSE06": "under 1e-24", "DD-r²SCAN": "under 1e-24", "HISS": "under 1e-24", "r²SCAN": "under 1e-24"}, "in_HSE06": {"coupling_eV_per_u½Å": 0.034, "coupling_taken_at": "Ta_Al(-3)", "Sommerfeld_factor_at_300_K": 61.0}}, "agreement_between_methods": {"the_level_lies": {"in the gap's upper half": "HSE06, DD-r²SCAN and HISS", "outside the gap": "r²SCAN"}, "the_lower_barrier_on_the_curves_is": {"the electron's": "HSE06, DD-r²SCAN, HISS and r²SCAN"}, "the_electron's_capture_is": {"not inverted": "HSE06, DD-r²SCAN, HISS and r²SCAN"}, "the_hole's_capture_is": {"inverted": "HSE06, DD-r²SCAN, HISS and r²SCAN"}, "range_of_λ_among_the_hybrids_as_percent_of_its_mean": 4}, "atoms_in_HSE06": {"orbital_that_takes_the_carrier": "By Löwdin's projections at x = 0.5 and one k-point, which can make like atoms differ, it has 69% on Ta1 (mostly d), and 0% on the half of the atoms that is furthest from the defect.", "bonds_and_near_distances_that_change_most_Å_from_-3_to_-4": ["Al3–O7 2.023 → 2.207", "O3–Al1 2.105 → 2.267", "Al3–O9 1.966 → 2.041", "O4–Ta1 2.166 → 2.236", "O10–Al4 2.009 → 2.076", "Al2–O8 1.889 → 1.951"], "columns": "atom | place at x = 0, in Å from the defect's middle | move to x = 1, in Å | moments at x = 0 and 1, in μB", "nearest_atoms": ["Ta1 | 0.00 0.00 0.00 | 0.02 -0.03 -0.08 | 0.66 0.00", "O1 | 1.58 -0.56 1.25 | 0.01 -0.04 0.01 | 0.05 0.00", "O2 | 0.60 -1.84 -0.85 | -0.05 -0.15 0.19 | 0.03 0.00", "O3 | -1.80 -0.09 -1.16 | -0.11 0.04 0.06 | 0.05 0.00", "O4 | -1.01 1.59 1.06 | -0.01 0.00 0.00 | 0.03 0.00", "O5 | 0.19 1.70 -1.44 | 0.01 -0.01 0.01 | 0.00 0.00", "O6 | -1.17 -1.57 1.09 | -0.03 0.03 0.02 | 0.00 0.00", "Al1 | -0.19 0.00 -2.51 | 0.03 -0.03 -0.03 | 0.04 0.00", "Al2 | 1.94 1.20 1.40 | -0.08 -0.03 -0.08 | 0.04 0.00", "Al3 | 2.23 -1.63 -0.17 | -0.03 0.10 -0.05 | 0.02 0.00", "Al4 | -0.15 -2.88 1.89 | 0.01 0.03 -0.03 | 0.00 0.00", "O7 | 1.55 -2.95 1.21 | 0.03 -0.05 0.10 | 0.00 0.00", "O8 | 3.79 1.33 1.05 | -0.01 0.00 0.00 | 0.00 0.00", "O9 | 3.75 -1.59 1.08 | 0.02 0.00 -0.01 | 0.00 0.00", "O10 | 0.51 -4.17 3.27 | -0.01 -0.01 0.03 | 0.00 0.00"]}, "curves_in_HSE06": {"columns": "x | Q in u½Å | the cell's energy in eV above its own minimum, of Ta_Al(-3) | of Ta_Al(-4). Brackets mark a point that the curve leaves out, as one charge's electrons are changing their state there or before it, and a dash one that wasn't obtained.", "points": ["-1.65 | -3.55 | 2.616 | –", "-1.23 | -2.65 | 1.413 | (3.317)", "-0.82 | -1.77 | 0.610 | (2.361)", "-0.40 | -0.87 | 0.145 | 1.484", "0.00 | 0.00 | 0.000 | 0.772", "0.25 | 0.54 | 0.053 | 0.440", "0.50 | 1.07 | 0.212 | 0.198", "0.75 | 1.61 | 0.476 | 0.050", "1.00 | 2.15 | 0.844 | 0.000", "1.42 | 3.05 | 1.700 | 0.148", "1.84 | 3.95 | 2.872 | 0.612", "2.25 | 4.84 | 4.360 | 1.412", "2.68 | 5.75 | 6.239 | 2.610"]}, "host_crystal": {"primitive_cell_Å": ["-4.7596 0.0000 0.0000", "2.3798 -4.1219 0.0000", "-2.3798 1.3740 4.3321"], "supercell_matrix": [[-2, -3, -1], [0, 2, -1], [3, 0, -1]], "nearest_image_Å": 12.7, "means_over_directions_in_r²SCAN": {"optical_permittivity": 3.1, "static_permittivity": 10.1, "mean_longitudinal_optical_phonon_meV": 108}, "masses_of_one_band_and_valley_in_HSE06": {"electron": {"density_of_states": 0.38, "harmonic_mean": 0.38}, "hole": {"density_of_states": 2.1, "harmonic_mean": 0.9}}}, "notes_on_the_results": {"notes_with_values_in_HSE06_unless_they_name_another_method": ["Ta_Al(-3) is never the lowest charge (a negative U), by at least 0.50 eV: -2 and -4 are equal at 7.94 eV from the valence band's edge.", "This Ta_Al(-4) lies 0.67 eV above the lowest that was found at that charge, and so is metastable. The level between the two charges' lowest states is at 7.44 eV from the valence band's edge.", "In r²SCAN the level lies outside the gap, so one of the two charges would give up its carrier to a band."]}, "run_times": ["HSE06 relaxation and search for lower electronic states in our DFT code, 4 runs (190 atoms): 23 to 36 s each on one H100.", "HSE06 in our DFT code: both charges' relaxations, the points of both curves, and the searches for lower electronic states (190 atoms): 148 s on one H100.", "HSE06 relaxation of the perfect supercell, and band edges in the primitive cell, in our DFT code (190 atoms): 22 s on one H200.", "HSE06 electron–phonon couplings with the band edges in our DFT code (190 atoms): 114 s on one H100.", "DD-r²SCAN in our DFT code: both charges' relaxations, the points of both curves, and the searches for lower electronic states (190 atoms): 240 s on one H100.", "DD-r²SCAN relaxation of the perfect supercell, and band edges in the primitive cell, in our DFT code (190 atoms): 14 s on one H200.", "HISS in our DFT code: both charges' relaxations, the points of both curves, and the searches for lower electronic states (190 atoms): 213 s on one H100.", "HISS relaxation of the perfect supercell, and band edges in the primitive cell, in our DFT code (190 atoms): 28 s on one H200.", "r²SCAN in our DFT code: both charges' relaxations, the points of both curves, and the searches for lower electronic states (190 atoms): 724 s on 32 vCPUs (AMD EPYC 9755).", "r²SCAN relaxation of the perfect supercell, and band edges in the primitive cell, in our DFT code (190 atoms): 12 s on 32 vCPUs (AMD EPYC)."]}